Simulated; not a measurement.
{"formula": "Ge4SeS3", "space_group": "P-1", "property": "point defect", "of": {"defect": "Se on Ge's site", "site": ["Ge", "2i", 0.2426, 0.8628, 0.3712]}, "method": {"name": "DD-RSH-CAM supercell at one k-point, with the atoms relaxed from where r²SCAN+rVV10 left them after a search in PBEsol, and corrected for its size, with r²SCAN+rVV10's changes of energy in a larger supercell of 144 atoms", "program": "VASP 6.6.1, with our DFT code for the band gap and the permittivities, and pydefect 0.10.1 for the correction", "known_error": "This sort of defect wasn't checked systematically, but donors' levels deeper than 0.1 eV were 0.4 eV from measured ones on average, and anion vacancies' 0.2 eV; those tests had no larger supercell and no relaxation in the hybrid."}, "notes": ["Only the nearest neighbours are listed, so longer bonds may be left out. An element's sites are numbered in the order in which the structure lists them.", "The remaining notes are on the crystal's structure and ground state.", "The gap in r²SCAN+rVV10 is typically 20 to 30% too narrow, by our tests."], "caution": "Some of these results are doubtful; see the notes after them.", "values": {"host_band_gap_eV": 1.62, "stable_charges": null, "transition_levels": [{"charges": "+1/0", "above_valence_band_eV": null, "below_conduction_band_eV": null}, {"charges": "0/-2", "above_valence_band_eV": 0.85, "below_conduction_band_eV": 0.77}]}, "structure": {"cell": {"a": 5.772, "b": 5.772, "c": 11.264, "alpha": 101.97, "beta": 101.65, "gamma": 101.43}, "sites": [["Ge", "2i", 0.114, 0.2517, 0.117], ["Ge", "2i", 0.2436, 0.624, 0.6295], ["Ge", "2i", 0.2426, 0.8628, 0.3712], ["Ge", "2i", 0.3783, 0.2492, 0.8776], ["Se", "2i", 0.2989, 0.2984, 0.3498], ["S", "2i", 0.194, 0.2135, 0.6569], ["S", "2i", 0.2077, 0.6945, 0.1495], ["S", "2i", 0.2967, 0.8087, 0.8512]], "relaxed_in": "r²SCAN+rVV10", "starting_structure": "an ordered model of a disordered alloy, made by putting other elements into a structure from the Materials Project or the Crystallography Open Database and relaxing it with the learned potential PET-OMat"}, "ground_state": {"method": "r²SCAN+rVV10", "program": "our DFT code", "energy_above_hull_meV_per_atom": 27, "magnetic_order": "none"}, "notes_on_the_results": {"notes": ["Charges from +2 to −2 were calculated, in a supercell of 64 atoms whose images lie 11.5 Å apart. There, at one mean-value k-point, away from Γ, VASP relaxed 60 defect structures with PBEsol, and then, with r²SCAN+rVV10, the best at each charge that the defect held. A relaxation stops, often at its first step in the second functional, once it is predicted to gain under 4 meV more in the first or 8 meV in the second, and that gain is counted. One that runs out of steps may have up to 50 meV left. The size correction (after Kumagai and Oba) uses a static permittivity of 17 to 21 by axis. Each of three sites of Ge had its own search through the charges. The numbers here are for the site Ge3, on which the defect costs least in r²SCAN+rVV10, to within 0.05 eV, at a charge of 0. Of the four sites that Ge has, only three were calculated.", "VASP then relaxed the perfect cell and six of the defect's structures in DD-RSH-CAM, on the same lattice but without dispersion forces. The perfect cell's atoms moved by up to 0.03 Å, which gained 0.09 eV, and the defect's structures were given the same moves beforehand. The valence-band top is the perfect cell's highest level, moved by r²SCAN's step from its k-point to the true top. The gap of 1.62 eV is DD-RSH-CAM's by our DFT code on r²SCAN's structure, plus the 0.03 eV by which relaxing widened it at the cell's k-point. DD-RSH-CAM's share of exact exchange falls from 100% at short range to 9% at long range, which is the inverse of the crystal's electronic permittivity, and is half way between at 0.4 Å.", "A carrier is widely spread in the hybrid. In so small a cell its exchange with itself and the size correction then make its level too deep, so that isn't settled.", "With r²SCAN+rVV10, VASP also relaxed the states that are stable or nearly so in a larger supercell, of 144 atoms whose images lie 15.3 Å apart, and corrected them likewise. That changed their energies by 0.00 eV at +2, −0.04 eV at +1, −0.08 eV at 0, −0.03 eV at −1 and −0.14 eV at −2. DD-RSH-CAM wasn't run in that cell, and its energies at those charges are given the same changes.", "As the Fermi level rises through the gap, the defect's charge seems to go from +1 to 0, then −2. (+1/0) isn't settled, and came out 0.00 eV above the valence-band top and 1.62 eV below the conduction-band bottom. (0/−2) lies 0.85 eV above the valence-band top and 0.77 eV below the conduction-band bottom. It takes more than one electron at once (negative U), and there the charge −1 lies 0.17 eV higher.", "Counting from the valence-band top, the study from r²SCAN+rVV10's energies, in HSE06's gap of 1.6 eV, has (0/−2) at 0.78 eV. That puts (0/−2) 0.85 eV below HSE06's conduction-band bottom.", "At a charge of +1, with one unpaired electron and 51% of the atoms' spin on one S and one Se, it has 1 S at 2.19 Å and 1 Se at 2.33 Å, where Ge had 2 S at 2.41 Å and 1 Se at 2.53 Å, and lies 0.4 Å off the site. At a charge of 0, it has 1 S at 2.20 Å and 1 Se at 2.34 Å, where Ge had 2 S at 2.41 Å and 1 Se at 2.53 Å, and lies 0.6 Å off the site. At a charge of −2, it has 1 Se at 2.34 Å and 2 Ge at 2.59 to 2.82 Å, where Ge had 2 S at 2.41 Å and 1 Se at 2.53 Å, and lies 1.2 Å off the site.", "At a charge of +2 it can rearrange, but the best such structure that was found misses being stable by 0.01 eV where it comes nearest: it has 2 S at 2.17 to 2.24 Å and 1 Se at 2.39 Å, where Ge had 2 S at 2.41 Å and 1 Se at 2.53 Å, and lies 0.4 Å off the site.", "The defect's own relaxation in DD-RSH-CAM gained 0.03 eV at +2, 0.02 eV at +1, 0.02 eV at 0, 0.03 eV at −1 and 0.03 eV at −2. At a charge of +1 a carrier has a wide orbital, which in so small a cell gains up to 0.15 eV too much by exchange with itself, so it may be bound that much less.", "The following capture's numbers are only for information, and aren't settled, since one of its two states isn't counted as stable. At a charge of −1 the defect can capture an electron from the conduction-band bottom, which frees 0.94 eV. The atoms then move, by 5.0 amu^½ Å in mass-weighted distance, and give 0.42 eV to phonons, so the emission peaks at 0.53 eV. Of that relaxation, 0.10 eV is the correction for the cell's size, mostly for the ions' polarisation beyond it. The motion and its forces are only those within the cell. By the forces that set off that motion, the phonons' mean energy is 24 meV, and so the Huang–Rhys factor is 17. That makes the band 0.24 eV wide at half its height in the cold, and 0.36 eV at 300 K. The two states' parabolas cross 0.17 eV up, which is the classical barrier to capture without light. Any error in DD-RSH-CAM's gap passes into these energies. This capture is at the level (−1/−2), 0.68 eV above the valence-band top and 0.94 eV below the conduction-band bottom. That isn't among the levels above, since the state at a charge of −1 misses being stable by 0.17 eV where it comes nearest. In that state, with one unpaired electron and 58% of the atoms' spin on one Se and one Ge, it has 1 Se at 2.32 Å and 1 Ge at 2.80 Å, where Ge had 2 S at 2.41 Å and 1 Se at 2.53 Å, and lies 1.1 Å off the site.", "The levels on the other sites are only for information, and are from r²SCAN+rVV10's energies in the first supercell, counted from HSE06's valence-band top. On Ge1 it costs 0.04 eV less in mid-gap, and has (0/−2) at 0.80 eV. On Ge4 it costs 0.07 eV less in mid-gap, and has (0/−2) at 0.74 eV."]}, "run_times": {"this_property": ["Our DFT code, r²SCAN DFPT permittivity and Born charges with their ground state (16 atoms, 84 k-points, further k-points of its own for the field's response): 2.5 min on 16 vCPUs (AMD EPYC).", "Our DFT code, RPA@r²SCAN dielectric matrix at one q-point with its ground state (16 atoms, 4 k-points, 1,452 empty bands, 150 eV screening cutoff): 62 s on 16 vCPUs (AMD EPYC).", "Our DFT code, DD-RSH-CAM single point (16 atoms, 60 k-points): 3.0 min on 32 vCPUs (AMD EPYC).", "Our DFT code, DD-RSH-CAM's screened stand-in single point with band energies (16 atoms, 60 k-points, bands at 6 k-points): 7.3 min on 32 vCPUs (Intel Xeon).", "Our DFT code, r²SCAN single point, 2 runs (16 atoms): 17 s (32 k-points) and 72 s (120 k-points) on 4 vCPUs (Intel Xeon).", "Our DFT code, r²SCAN single point with band energies (16 atoms, 32 k-points, bands at 139 k-points): 3 s on one H100 GPU.", "Our DFT code, r²SCAN single point with band energies, 3 runs (16 atoms): from 23 s (32 k-points, bands at 15 k-points) to 30 s (64 k-points, bands at 4 k-points) on 4 vCPUs (Intel Xeon), summing to 81 s.", "Our DFT code, HSE06 single point with band energies (16 atoms, 60 k-points, bands at 6 k-points): 4.5 min on 32 vCPUs (AMD EPYC).", "Our DFT code, r²SCAN DFPT Γ-point phonons, permittivity and Born charges with their ground state (16 atoms, 84 k-points, further k-points of its own for the field's response): 2.9 min on 16 vCPUs (AMD EPYC).", "pydefect, finite-size charge corrections, 77 runs: 2 to 5 s each on 4 vCPUs, summing to 3.0 min.", "Its runs, timed or not, include those on the perfect crystal, and the semilocal search for the defect's structures."]}}